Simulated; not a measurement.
{"formula": "La5NiIn2", "space_group": "Pbam", "property": "magnetic ground state among collinear orders", "method": {"name": "r²SCAN", "program": "dft", "known_error": "On metals of V to Ni other than oxides and halides in our tests, it told rightly whether a magnet has a net moment or is an antiferromagnet in 82 of 96, made strong magnets' net moments 14% too large on average, and gave moments to 13 of 22 that have no magnetic order. Its competing phases and elements may have used any of our builds. Put on one zero, their energies agreed within 0.13 meV per atom in nine of ten, but about one magnetic run in fifty ended in another state."}, "structure": {"cell": {"a": 7.847, "b": 12.774, "c": 5.036}, "sites": [["La", "2a", 0, 0, 0], ["La", "4g", 0.118, 0.3026, 0], ["La", "4h", 0.1814, 0.5757, 0.5], ["Ni", "2c", 0, 0.5, 0], ["In", "4h", 0.0946, 0.8364, 0.5]], "relaxed_in": "r²SCAN", "starting_structure": "a calculated one from the Alexandria database"}, "values": {"magnetic_order": "none", "kind_of_order_is_decided_in_this_method": true, "net_moment_μB_per_formula_unit": 0.0}, "ground_state": {"method": "r²SCAN", "program": "dft", "energy_above_hull_meV_per_atom": 38}, "notes_on_the_results": {"notes": ["No lower state came from starting with parallel or opposed spins."]}}